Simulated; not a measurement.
{"formula": "Cs2AgGdBr6", "space_group": "Fm-3m", "property": "relaxed structure and formation energy", "method": {"name": "r²SCAN+rVV10", "program": "dft"}, "notes": ["A learned potential took the relaxation's first steps, and DFT finished it. No distortion of lower symmetry was looked for, except any that an order of spins or orbitals brings, so the crystal may be unstable against one.", "The hull is built from a list of measured and predicted phases of these elements, in the same method. Most of those were relaxed by a learned potential and then loosely by DFT, which in a few left the potential's cell as it was.", "In our tests the cohesive energies of 22 transition metals missed by 0.4 eV per atom on average, and a compound carries its elements' errors in proportion.", "Our list of phases has no other structure of this formula, so none was compared.", "The gap of a halide in r²SCAN+rVV10 is typically 25 to 35% too narrow, by our tests.", "r²SCAN+rVV10 can choose the wrong magnetic order, or give one to a crystal that really has none."], "caution": "Some of these results are doubtful; see the notes after them.", "structure": {"cell": {"a": 11.203}, "sites": [["Cs", "8c", 0.25, 0.25, 0.25], ["Ag", "4a", 0, 0, 0], ["Gd", "4b", 0.5, 0.5, 0.5], ["Br", "24e", 0.2505, 0, 0]], "relaxed_in": "r²SCAN+rVV10", "before_relaxation": {"source": "a guess, made by putting other elements into another crystal's structure, and relaxing or resizing it with learned potentials", "space_group": "Fm-3m", "cell": {"a": 11.297}, "sites": [["Cs", "8c", 0.25, 0.25, 0.25], ["Ag", "4a", 0, 0, 0], ["Gd", "4b", 0.5, 0.5, 0.5], ["Br", "24e", 0.2516, 0, 0]]}}, "values": {"formation_energy_eV_per_atom": -1.806, "energy_above_hull_meV_per_atom": 0, "cohesive_energy_eV_per_atom": 3.6, "band_gap_eV": 2.87, "gap_is_direct": false, "least_direct_gap_eV": 2.92, "density_g_per_cm3": 4.77, "volume_Å3_per_atom": 35.16, "magnetic_order": "ferromagnetic", "kind_of_order_is_decided_in_this_method": false, "net_moment_μB_per_formula_unit": 7.0, "dimensions_of_bonding": 3, "is_polar": false, "nearest_neighbours_Å": {"Gd–Br": 2.8, "Ag–Br": 2.81, "Cs–Br": 3.96}, "neighbours": {"Cs": "12 Br at 3.96 Å [CsBr₁₂ cuboctahedron]", "Ag": "6 Br at 2.81 Å [AgBr₆ octahedron]", "Gd": "6 Br at 2.80 Å [GdBr₆ octahedron]", "Br": "1 Gd at 2.80 Å, 1 Ag at 2.81 Å and 4 Cs at 3.96 Å"}, "lowest_mixture_of_other_formulas": [{"formula": "Cs3Gd2Br9", "space_group": "R-3c", "share_of_atoms": 0.467, "formation_energy_eV_per_atom": -2.148, "structure_is_by_analogy": true}, {"formula": "Cs3GdBr6", "space_group": "C2/c", "share_of_atoms": 0.333, "formation_energy_eV_per_atom": -2.138, "structure_is_by_analogy": true}, {"formula": "AgBr", "space_group": "Fm-3m", "share_of_atoms": 0.2, "formation_energy_eV_per_atom": -0.436, "structure_is_from": "the Materials Project"}], "energy_above_that_mixture_meV_per_atom": -4}, "notes_on_the_results": {"notes": ["Another state ties with parallel spins, which are shown by convention.", "Through its 6 Br, Ag shares corners with 6 Gd. Through its 6 Br, Gd shares corners with 6 Ag. That count leaves out Cs.", "The formation energy is relative to bcc Cs, fcc Ag, ferromagnetic hcp Gd and solid Br₂.", "The relaxed crystal is itself among the listed phases, one built by analogy with a form of Cs₂AgNdBr₆.", "The magnetic order is undecided, since the lowest states are too close to rank with confidence. The spins lie 7.9 Å or more apart and hardly couple, so they would be paramagnetic at all but the lowest temperatures.", "The band gap runs from the top of the valence bands at L in the majority spin to the bottom of the conduction bands at Γ in the other. The least direct gap within one spin lies at L."], "on_the_method": {"known_error": "On compounds with a large volume per atom in our tests, it missed measured formation enthalpies by 0.06 eV per atom and volumes by 1.7% on average. Its competing phases and elements may have used any of our builds. Put on one zero, their energies agreed within 0.13 meV per atom in nine of ten, but about one magnetic run in fifty ended in another state."}}, "run_times": {"relaxation_and_ground_state": ["The learned potential PET-OMat, first guess at the structure, which DFT may not use (10 atoms): 8 s on 4 vCPUs (Intel Xeon).", "r²SCAN+rVV10 single point, 5 runs (spin-polarised): from 10 s (10 atoms, 16 k-points, light settings) to 34 s (20 atoms, 8 k-points, light settings) on 4 vCPUs (Intel Xeon), summing to 91 s.", "r²SCAN+rVV10 relaxation (10 atoms, 3×3×3 k-mesh, spin-polarised, 5 steps): 21 s on 4 vCPUs (Intel Xeon).", "r²SCAN+rVV10 relaxation, 3 runs (spin-polarised, 2 steps): from 6 s (10 atoms, 128 k-points) to 29 s (20 atoms, 64 k-points) on 16 vCPUs, summing to 48 s.", "r²SCAN+rVV10 single point with band energies (10 atoms, 128 k-points, bands at 20 k-points, spin-polarised): 16 s on 16 vCPUs (Intel Xeon).", "r²SCAN+rVV10 single point with band energies (10 atoms, 128 k-points, bands at 5 k-points, spin-polarised): 20 s on 4 vCPUs (Intel Xeon).", "Together these used 26 vCPU-minutes."]}}